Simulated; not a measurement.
{"formula": "CdSe", "space_group": "P6_3mc", "property": "point defect", "of": {"defect": "Ni on Cd's site"}, "method": {"name": "HSE06 supercell at one k-point, with the atoms relaxed from where r²SCAN+rVV10 left them after a search in PBEsol, and corrected for its size, with r²SCAN+rVV10's changes of energy in a larger supercell of 96 atoms", "program": "VASP 6.6.1, with our DFT code for the band gap and the permittivities, and pydefect 0.10.1 for the correction", "known_error": "Twelve levels of V to Ni in five semiconductors, none an oxide or halide, lay 0.2 eV too near the valence band on average and up to 0.75; those tests had no larger supercell and no relaxation in the hybrid."}, "notes": ["Charges from +4 to −2 were calculated, in a supercell of 48 atoms whose images lie 11.1 Å apart. There, at one mean-value k-point, away from Γ, VASP relaxed 36 defect structures with PBEsol, and then, with r²SCAN+rVV10, the best at each charge that the defect held. A relaxation stops, often at its first step in the second functional, once it is predicted to gain under 4 meV more in the first or 8 meV in the second, and that gain is counted. One that runs out of steps may have up to 50 meV left. The size correction (after Kumagai and Oba) uses a static permittivity of 9.4 to 9.9 by axis.", "Where Ni has a partly filled d or f shell, its levels are less sure, since its starting structures and spins are r²SCAN's, and a hybrid too can misplace such a shell.", "An electron that might trap itself beside it wasn't sought. Places off the site weren't searched at a charge of 0, and so small an ion may lie lower at one. Only the nearest neighbours are listed, so longer bonds may be left out."], "caution": "The crystal's structure or ground state is in some doubt; see the notes after the results.", "structure": {"cell": {"a": 4.317, "c": 7.042}, "sites": [["Cd", "2b", "1/3", "2/3", 0], ["Se", "2b", "1/3", "2/3", 0.3757]], "relaxed_in": "r²SCAN+rVV10", "starting_structure": "a measured one from the Crystallography Open Database"}, "values": {"host_band_gap_eV": 1.58, "stable_charges": [0], "transition_levels": []}, "ground_state": {"method": "r²SCAN+rVV10", "program": "our DFT code", "energy_above_hull_meV_per_atom": 0, "magnetic_order": "none"}, "notes_on_the_results": {"notes": ["VASP then relaxed the perfect cell and six of the defect's structures in HSE06, on the same lattice but without dispersion forces. The perfect cell's atoms hardly moved. The valence-band top is the perfect cell's highest level, moved by r²SCAN's step from its k-point to the true top, and the gap of 1.6 eV is HSE06's by our DFT code.", "With r²SCAN+rVV10, VASP also relaxed the states that are stable or nearly so in a larger supercell, of 96 atoms whose images lie 14.1 Å apart, and corrected them likewise. That changed their energies by −0.02 eV at +1, +0.04 eV at 0 and −0.01 eV at −1. HSE06 wasn't run in that cell, and its energies at those charges are given the same changes.", "The defect is neutral at every Fermi level, with no level found in the gap. No positive state was found to be stable in the gap (though the crossing (+1/0) lies only 0.09 eV inside the valence band). No negative state was found to be stable in the gap (though the crossing (0/−1) lies only 0.18 eV inside the conduction band).", "Counting from the valence-band top, the study from r²SCAN+rVV10's energies, in the same gap, has (+1/0) at 0.25 eV.", "At a charge of 0, with two unpaired electrons and 88% of the atoms' spin on one Ni, it has 4 Se at 2.45 Å, where Cd had 4 Se at 2.64 Å.", "The defect's own relaxation in HSE06 gained 0.05 eV at +4, 0.04 eV at +2, 0.09 eV at +1, 0.03 eV at 0, 0.04 eV at −1 and 0.02 eV at −2.", "The remaining notes are on the crystal's structure and ground state.", "At its size, the gap in r²SCAN+rVV10 is typically 20 to 40% too narrow, by our tests, and can be under half the real one."]}, "run_times": {"this_property": ["Our DFT code, r²SCAN single point, 2 runs (4 atoms): 6 s (108 k-points) and 7 s (486 k-points) on 4 vCPUs (AMD EPYC).", "Our DFT code, r²SCAN single point with band energies, 3 runs (4 atoms): from 5 s (108 k-points, bands at 3 k-points) to 8 s (108 k-points, bands at 64 k-points) on 4 vCPUs (AMD EPYC), summing to 20 s.", "Our DFT code, HSE06 single point (4 atoms, 196 k-points): 13 s on 16 vCPUs (AMD EPYC).", "Our DFT code, r²SCAN DFPT Γ-point phonons, permittivity and Born charges with their ground state (4 atoms, 245 k-points, 700-point k-mesh for the density and further k-points of its own for the field's response): 83 s on 4 vCPUs (AMD EPYC).", "pydefect, finite-size charge corrections, 47 runs: 2 to 3 s each on 4 vCPUs, summing to 1.9 min.", "Its runs, timed or not, include those on the perfect crystal, and the semilocal search for the defect's structures."]}}